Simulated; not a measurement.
{"formula": "La2Al2Ge3", "space_group": "C2/m", "property": "optical response and colour of a metal", "method": {"name": "r²SCAN", "program": "dft", "known_error": "In our tests on 21 metals, its reflectance near 633 nm missed the measured one by 4 percentage points in the median, but by 19 to 28 in copper, TiN and AuAl₂, and in an earlier test by 38 in VN."}, "notes": ["The spectrum is that of independent particles, without local fields or spin–orbit coupling. The free electrons' damping isn't calculated, but taken as 0.1 eV. The transitions between bands are smeared by 0.1 eV, and their lifetimes, which would smooth peaks and dips, are left out.", "A reflectance is a flat surface's at normal incidence, and the colour is that of its mirror reflection in daylight. They and ε are means over polarisations. The film is free-standing and has that mean ε, and the sunlight is AM1.5G. The sphere is far smaller than the wavelength, and a value for a range is a mean over photon energy.", "r²SCAN misplaces the f levels of La, so the transitions from or to them are unreliable.", "The lowest plasmon is taken as the first energy at which ε₁ rises through zero with an ε₂ under 2, or under 5 if that zero is sharp. The strongest peak of energy loss can lie far higher. Over 8 eV ε₁ often grazes zero, so the plasmon can be many eV wide, and another zero could have counted. Its energy hasn't been tested against measurement."], "structure": {"cell": {"a": 16.098, "b": 4.298, "c": 12.003, "beta": 126.36}, "sites": [["La", "4i", 0.1023, 0, 0.447], ["La", "4i", 0.2324, 0, 0.8387], ["Al", "4i", 0.0887, 0, 0.1522], ["Al", "4i", 0.4536, 0, 0.1863], ["Ge", "4i", 0.1076, 0, 0.9564], ["Ge", "4i", 0.3459, 0, 0.7001], ["Ge", "4i", 0.4215, 0, 0.3738]], "relaxed_in": "r²SCAN", "starting_structure": "a calculated one from the Alexandria database"}, "values": {"unscreened_plasma_energy_of_free_electrons_eV": 2.41, "least_unscreened_plasma_energy_over_polarisations_eV": 2.03, "polarisation_of_plasmon_and_onset": "in the direction in which the crystal conducts best", "lowest_plasmon_eV": 14.0, "interband_onset_eV": null, "reflectance_percent": {"450 nm": 49, "550 nm": 46, "633 nm": 46, "650 nm": 46}, "permittivity_at_633_nm": {"ε1": 10, "ε2": 17}, "interband_ε2": {"0.5 eV": 31, "0.75 eV": 18, "1 eV": 15, "1.25 eV": 16, "1.5 eV": 17, "2 eV": 17, "3 eV": 19, "5 eV": 9.6}, "colour_CIELAB": {"L*": 74, "a*": 1, "b*": -2, "C*": 2}, "sunlight_absorbed_by_an_opaque_piece_percent": 52, "daylight_through_a_10_nm_film_percent": 25, "width_of_hyperbolic_range_eV": 0.0, "absorption_of_a_small_sphere_in_water_um2_per_um3": {"400 to 700 nm": 10, "700 to 1350 nm": 4.7}, "mean_interband_ε2_from_800_to_2500_nm": 18}, "ground_state": {"method": "r²SCAN", "program": "dft", "energy_above_hull_meV_per_atom": 17, "magnetic_order": "none"}, "notes_on_the_results": {"notes": ["The free electrons' plasma energy is 2.41 eV (2.8 along b, 2.4 at 63° from a and 2.0 at 27° from c). The plasmon is given for light polarised in the direction in which the crystal conducts best. That polarisation's ε₁ first rises through zero at 0.76 eV, but with an ε₂ of 17 that is too damped to count as a plasmon. The lowest zero that is sharp, or has little loss, is the plasmon at 14.00 eV.", "Up to 8 eV, the mean ε₂ of the transitions between bands has a local peak of 20 at 2.9 eV. For light polarised in the direction in which the crystal conducts best, the ε₂ of the transitions between bands is already over 1 at 0.3 eV, the lowest energy that is looked at, so no onset is given. A clear window, in which it stays under 1 just above the plasmon, is looked for only where the plasmon lies under 5 eV.", "At 633 nm, depending on the polarisation, the reflectance runs from 44 to 49%, a contrast of 5 points.", "The absorption of a small sphere of it in water has no strong, clear peak between 0.5 and 5 eV, but rises to 54 μm² per μm³ by 5 eV. The sphere's plasmon needs ε₁ near −3.5 and a small ε₂.", "From 3.15 eV to 4.06 eV, ε₁ is negative for one polarisation and positive for another, and that is the widest of several such stretches. But to count as hyperbolic it has to be larger in size than ε₂ in both, and no such range is 0.05 eV wide. Within that stretch it comes nearest at 3.55 eV, where ε is −2.2 + 18i along b and 2.1 + 16i at 17° from a."]}, "run_times": {"this_property": ["r²SCAN single point with independent-particle optics (14 atoms, 200 k-points, 100-point k-mesh for the optics, 213 bands, k·p interpolation between the k-points): 58 s on 16 vCPUs (AMD EPYC)."]}}